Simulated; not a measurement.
{"formula": "Ag3Fe(AsO4)2", "space_group": "C2/m", "property": "phonon spectrum", "method": {"name": "harmonic phonons by finite displacements in r²SCAN+U", "program": "Our DFT code for the forces and phonopy 4.13 for the interpolation, with our own scripts for the force constants and sums", "known_error": "In our tests of r²SCAN, 11 of 136 crystals with a measured structure had an imaginary mode, and in 7 crystals whose lowest mode was at 20i to 73i cm⁻¹, VASP's lay within 9 cm⁻¹ of it."}, "notes": ["The force constants are from frozen waves at 8 distinct wavevectors, on a superlattice that is at least 10 Å across.", "Its magnetic state has less symmetry than its space group, as has any distortion that comes with it, which can split modes, and where it makes two kinds of one named point, the softer is listed.", "The LO–TO splitting is from Born charges and ε∞ found by perturbation theory in our DFT code with PBEsol+U, on the crystal as relaxed in PBEsol+U, with a U of 3.5 eV on Fe, so the longitudinal modes and the highest frequency are less sure than the rest.", "The optical frequencies at Γ are without the shift of the longitudinal modes.", "The zone's boundary is listed only where a wave doubles the cell.", "The dispersion's lines are in the reciprocal axes of the conventional cell, and run from Γ up to the wave that doubles the primitive cell. A point with * is interpolated, which is least sure for the lowest branches, and can make a real mode imaginary. At ζ = 0 the longitudinal modes have their shift for that direction. The moments make some equivalent directions unlike. Each line is only one of those, and its indices don't say which.", "A negative frequency is an imaginary one.", "Wavevectors q are in the reciprocal axes of the conventional cell.", "The remaining notes are on the crystal's structure and ground state.", "In our tests on oxides, the gap in r²SCAN with a U missed measured ones by 0.5 eV on average, and was about as often too wide as too narrow.", "r²SCAN+U can choose the wrong magnetic order, or give one to a crystal that really has none."], "caution": "Some of these results are doubtful; see the notes after them.", "structure": {"cell": {"a": 8.837, "b": 5.576, "c": 7.3, "beta": 93.97}, "sites": [["Ag", "2a", 0, 0, 0], ["Ag", "4i", 0.3271, 0, 0.8154], ["Fe", "2c", 0, 0, 0.5], ["As", "4i", 0.3421, 0, 0.3039], ["O", "4i", 0.227, 0, 0.478], ["O", "4i", 0.2414, 0, 0.0998], ["O", "8j", 0.0386, 0.2581, 0.6934]], "relaxed_in": "r²SCAN+U (U = 2.5 eV on Fe)", "starting_structure": "a calculated one, made by putting other elements into a structure from the Materials Project or the Crystallography Open Database and relaxing it with the learned potential PET-OMat"}, "values": {"has_imaginary_modes": true, "most_imaginary_frequency_cm-1": -74, "most_imaginary_at": "q = (1, 0, 0)", "highest_frequency_cm-1": 878, "optical_frequencies_at_gamma_cm-1": [-29, 39, 41, 51, 57, 57, 71, 81, 90, 123, 142, 166, 179, 195, 195, 223, 234, 241, 250, 291, 314, 319, 328, 350, 360, 380, 391, 394, 410, 462, 463, 723, 727, 772, 781, 814, 830, 835, 842], "highest_longitudinal_frequency_at_gamma_cm-1": 876, "frequencies_at_zone_boundary_cm-1": {"q = (1, 0, 0)": [-74, 5, 42, 44, 45, 48, 48, 76, 83, 93, 96, 105, 154, 159, 162, 178, 197, 202, 205, 229, 241, 244, 273, 294, 305, 335, 359, 373, 375, 404, 404, 436, 466, 476, 727, 727, 793, 793, 810, 827, 841, 877], "q = (0, 0, 1/2)": [-65, 28, 31, 33, 50, 52, 71, 71, 72, 78, 108, 110, 113, 127, 129, 185, 199, 216, 218, 229, 240, 244, 311, 316, 320, 327, 337, 378, 380, 390, 397, 406, 467, 502, 723, 727, 775, 783, 828, 832, 857, 859], "q = (1/2, 1/2, 0)": [-23, 26, 38, 43, 49, 53, 68, 71, 82, 92, 117, 128, 140, 149, 178, 186, 200, 207, 234, 236, 243, 249, 262, 306, 327, 347, 350, 365, 375, 395, 404, 430, 448, 470, 748, 760, 766, 792, 813, 829, 838, 865], "q = (1, 0, 1/2)": [6, 26, 43, 43, 49, 55, 56, 62, 71, 92, 104, 118, 120, 149, 155, 170, 199, 203, 214, 225, 239, 241, 280, 289, 295, 341, 345, 374, 386, 402, 409, 433, 454, 489, 726, 728, 786, 801, 809, 832, 842, 872], "q = (1/2, 1/2, 1/2)": [19, 28, 45, 49, 51, 54, 63, 78, 85, 94, 120, 122, 139, 153, 172, 188, 201, 210, 221, 226, 246, 247, 257, 303, 332, 337, 343, 371, 383, 398, 407, 426, 459, 464, 747, 762, 768, 783, 814, 832, 838, 865]}, "dispersion_cm-1": {"(ζ, 0, 0)": {"ζ = 0": [-29, 0, 0, 0, 39, 41, 51, 57, 62, 71, 81, 90, 124, 142, 166, 179, 195, 195, 225, 234, 241, 282, 291, 314, 319, 328, 360, 370, 380, 391, 394, 450, 462, 463, 723, 727, 781, 787, 827, 830, 842, 866], "ζ = 1/2*": [-65, 23, 27, 39, 46, 49, 59, 61, 69, 88, 98, 113, 120, 135, 151, 188, 198, 202, 225, 232, 238, 249, 282, 305, 330, 332, 352, 373, 378, 392, 398, 445, 462, 474, 723, 729, 786, 791, 817, 828, 839, 877], "ζ = 1": [-74, 5, 42, 44, 45, 48, 48, 76, 83, 93, 96, 105, 154, 159, 162, 178, 197, 202, 205, 229, 241, 244, 273, 294, 305, 335, 359, 373, 375, 404, 404, 436, 466, 476, 727, 727, 793, 793, 810, 827, 841, 877]}, "(0, ζ, 0)": {"ζ = 0": [0, 0, 0, 15, 39, 41, 51, 57, 69, 71, 81, 93, 123, 142, 166, 179, 195, 197, 223, 241, 250, 289, 293, 319, 328, 336, 352, 360, 380, 394, 394, 410, 462, 463, 727, 772, 781, 783, 814, 830, 835, 842], "ζ = 1/2*": [-12, 19, 29, 45, 49, 54, 54, 75, 80, 85, 128, 141, 148, 166, 173, 175, 197, 201, 229, 234, 251, 252, 274, 287, 336, 342, 354, 362, 366, 403, 404, 421, 459, 464, 748, 760, 770, 797, 812, 831, 834, 859], "ζ = 1": [-74, 5, 42, 44, 45, 48, 48, 76, 83, 93, 96, 105, 154, 159, 162, 178, 197, 202, 205, 229, 241, 244, 273, 294, 305, 335, 359, 373, 375, 404, 404, 436, 466, 476, 727, 727, 793, 793, 810, 827, 841, 877]}, "(0, 0, ζ)": {"ζ = 0": [-29, 0, 0, 0, 39, 41, 51, 57, 58, 76, 81, 95, 124, 142, 176, 179, 195, 195, 225, 234, 241, 250, 313, 319, 319, 328, 350, 360, 380, 391, 394, 411, 463, 500, 723, 727, 778, 781, 830, 835, 842, 857], "ζ = 1/4*": [-55, 16, 21, 40, 45, 50, 53, 64, 69, 79, 84, 100, 119, 137, 155, 184, 197, 203, 225, 231, 243, 245, 313, 316, 319, 328, 342, 371, 380, 390, 396, 408, 465, 501, 723, 727, 776, 783, 829, 832, 850, 859], "ζ = 1/2": [-65, 28, 31, 33, 50, 52, 71, 71, 72, 78, 108, 110, 113, 127, 129, 185, 199, 216, 218, 229, 240, 244, 311, 316, 320, 327, 337, 378, 380, 390, 397, 406, 467, 502, 723, 727, 775, 783, 828, 832, 857, 859]}}, "density_of_states": {"bin_width_cm-1": 50, "percent_of_modes": [10, 13, 8, 8, 11, 5, 7, 8, 5, 5, 0, 0, 0, 0, 4, 6, 7, 2], "percent_imaginary": 1.8}, "mean_frequency_cm-1": null, "zero_point_energy_meV_per_atom": null, "vibrational_entropy_J_per_K_mol_atoms": null, "isochoric_heat_capacity_J_per_K_mol_atoms": null}, "ground_state": {"method": "r²SCAN+U", "program": "our DFT code", "energy_above_hull_meV_per_atom": 6, "magnetic_order": "antiferromagnetic"}, "notes_on_the_results": {"notes": ["There are imaginary modes at 5 of the 8 wavevectors that were calculated. The lowest calculated mode is 74i cm⁻¹ at the zone-boundary point q = (1, 0, 0). It has 98% of its kinetic energy on O. O moves furthest. So the crystal would distort at 0 K, unless zero-point motion prevents it. Heat can make such a structure stable, which harmonic phonons can't show.", "The sums over the modes don't count as values, since they need every mode to be real. With every imaginary mode, which is 1.8% of all, taken as a real one of the same size, the sums over the zone give a mean frequency of 325 cm⁻¹, a zero-point energy of 60.4 meV per atom, and at 298 K an entropy of 27.5 and a heat capacity of 19.6 J/(K·mol of atoms). The lowest gap in the spectrum runs from 502 to 723 cm⁻¹.", "The forces are those of its calculated antiferromagnetic order at 0 K."]}, "run_times": {"this_property": ["Our DFT code, r²SCAN+U single point, 207 runs (spin-polarised): from 18 s (28 atoms, 72 k-points) to 84 s (56 atoms, 36 k-points) on 16 vCPUs (AMD EPYC), summing to 2.8 h.", "Our DFT code, PBEsol+U single point, 3 runs (28 atoms, spin-polarised): from 8 s (30 k-points) to 30 s (144 k-points) on 16 vCPUs (AMD EPYC), summing to 63 s.", "Our DFT code, PBEsol+U relaxation, 2 runs (28 atoms, 60 k-points, spin-polarised): 17 s (2 steps) and 60 s (13 steps) on 16 vCPUs (AMD EPYC).", "Our DFT code, PBEsol+U single point with band energies, 3 runs (28 atoms, 120 k-points, spin-polarised): from 34 s (bands at 30 k-points) to 51 s (bands at 215 k-points) on 16 vCPUs (AMD EPYC), summing to 2.1 min.", "Our DFT code, PBEsol+U DFPT permittivity and Born charges with their ground state (28 atoms, 120 k-points, further k-points of its own for the field's response, spin-polarised): 4.7 min on 16 vCPUs (AMD EPYC).", "phonopy, phonon spectrum and thermal properties from given force constants (14 atoms): 7 s on 4 vCPUs (AMD EPYC).", "phonopy, phonon density of states from given force constants (14 atoms): 3 s on 4 vCPUs (AMD EPYC).", "phonopy, phonon dispersion from given force constants (14 atoms): 2 s on 4 vCPUs (AMD EPYC).", "Together these used 46 vCPU-hours."]}}